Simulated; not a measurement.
{"formula": "PbSbF7", "space_group": "P-1", "property": "orbital make-up of the electronic states", "method": {"name": "r²SCAN+rVV10, with Löwdin's projections of the states", "program": "our DFT code", "known_error": "In our tests on 61 crystals, our DFT code and VASP agreed within 0.05 eV on a centre and 1 point on a share nine times in ten, but another choice of orbitals often changes a share by 10 to 60% of itself, and typically moves a centre by 0.1 eV, or by 0.3 for an early metal's d and 0.7 for a metal's p."}, "notes": ["Our DFT code projects the states on free atoms' orbitals, made orthogonal by Löwdin's method, and our own script averages over energy, so counts and shares are approximate.", "A shell's centre is the mean energy of the middle 80% of its filled states, over all its element's atoms, and its marks are the means around their 10% and 90% points. Its count includes its share of the bonds, so a formally empty shell has one too.", "What a shell has below the lowest energy that is counted, as in the 2s bands of N, O and F, is left out, so its count can be short.", "Energies are from the valence-band top, and states are counted down to −12 eV, or −17 for Pb 6s and Sb 5s. A shell may have gaps between its marks, so its centre is a mean and needn't be a level. Weight in a distant band can pull a mark far out, and the centre too.", "The shares of the highest filled and the lowest empty state are means over any states that are degenerate with them. Those within 0.3 eV can differ, since a flatter band nearby can outweigh that state.", "The rest of the states lies in shells that aren't named, such as most elements' outer s, or in no orbital, as between the atoms.", "These states are calculated without spin–orbit coupling, which would split Pb 6p and Sb 5p.", "The remaining notes are on the crystal's structure and ground state.", "Without spin–orbit coupling, the gap in r²SCAN+rVV10 of a halide of Tl or Pb is typically about 10% too narrow."], "values": {"filled_shells": {"Pb 6s": {"electrons_per_atom": 1.9, "centre_eV": -3.76, "lower_mark_eV": -6.1, "upper_mark_eV": -0.2}, "Pb 6p": {"electrons_per_atom": 0.6, "centre_eV": -2.72, "lower_mark_eV": -4.9, "upper_mark_eV": -0.3}, "Sb 5s": {"electrons_per_atom": 0.6, "centre_eV": -8.12, "lower_mark_eV": -8.2, "upper_mark_eV": -7.8}, "Sb 5p": {"electrons_per_atom": 0.8, "centre_eV": -4.91, "lower_mark_eV": -5.4, "upper_mark_eV": -3.6}, "F 2p": {"electrons_per_atom": 5.6, "centre_eV": -2.69, "lower_mark_eV": -5.2, "upper_mark_eV": -1.3}}, "shares_within_0.3_eV_of_the_valence_band_top_percent": {"F 2p": 59, "Pb 6s": 32, "Pb 6p": 7, "the rest": 1}, "shares_within_0.3_eV_of_the_conduction_band_bottom_percent": {"Sb 5s": 36, "F 2p": 29, "Pb 6p": 25, "the rest": 9}, "shares_of_the_highest_filled_state_percent": {"F 2p": 61, "Pb 6s": 31, "Pb 6p": 7, "the rest": 1}, "shares_of_the_lowest_empty_state_percent": {"Sb 5s": 34, "Pb 6p": 29, "F 2p": 27, "the rest": 10}}, "structure": {"cell": {"a": 4.682, "b": 7.351, "c": 7.562, "alpha": 106.57, "beta": 102.34, "gamma": 90.37}, "sites": [["Pb", "2i", 0.1668, 0.3529, 0.295], ["Sb", "2i", 0.352, 0.1832, 0.7824], ["F", "2i", 0.049, 0.0551, 0.8398], ["F", "2i", 0.1124, 0.1857, 0.5456], ["F", "2i", 0.2093, 0.4188, 0.8987], ["F", "2i", 0.2809, 0.5641, 0.5916], ["F", "2i", 0.3458, 0.6858, 0.2743], ["F", "2i", 0.4126, 0.8016, 0.976], ["F", "2i", 0.4838, 0.9458, 0.6688]], "relaxed_in": "r²SCAN+rVV10", "starting_structure": "a calculated one from the Materials Project"}, "ground_state": {"method": "r²SCAN+rVV10", "program": "our DFT code", "energy_above_hull_meV_per_atom": 0, "magnetic_order": "none"}, "run_times": {"this_property": ["Our DFT code, r²SCAN+rVV10 single point with density of states (18 atoms, 96 k-points, 768-point k-mesh for the density of states): 49 s on 16 vCPUs (AMD EPYC)."]}}